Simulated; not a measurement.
{"formula": "Cd12Ge17B8O58", "space_group": "P-4", "property": "an insulator's quasiparticle gap, as photoemission measures it", "method": {"name": "G₀W₀, starting from the crystal as relaxed in r²SCAN", "program": "dft", "settings": {"start": "r²SCAN"}, "as_run": ["G₀W₀ from r²SCAN, by the DFT code, on the structure that r²SCAN relaxed in the DFT code, with the screening's full dependence on frequency and without spin–orbit coupling or phonons."], "by_quantity": ["band gap, least direct gap: G₀W₀ from r²SCAN"], "in_general": "One step of many-body perturbation theory corrects a starting functional's band edges for screened exchange and correlation. Excitons, phonons and spin–orbit coupling, which usually lower absorption edges, are left out. Started from r²SCAN it averaged 0.1 eV above 24 simple solids' measured gaps, and started from HSE06 0.3, scattering by 0.2. From r²SCAN, shallow filled d levels left gaps too narrow, by 1.4 eV in CuCl and 0.5 in ZnO, probably partly because our basis is incomplete. The DFT code calculates the quasiparticle levels. Our own scripts extrapolate them in plane waves and k-points, interpolate the corrections onto the crystal's denser bands, and for heavy atoms may estimate spin–orbit coupling from its effect in r²SCAN."}, "notes": ["G₀W₀ from r²SCAN, by the DFT code, on the structure that r²SCAN relaxed in the DFT code, with the screening's full dependence on frequency and without spin–orbit coupling or phonons."], "caution": "Some of these results are doubtful; see the notes after them.", "values": {"band_gap_by_G₀W₀_from_r²SCAN_in_eV": 4.53, "least_direct_gap_by_G₀W₀_from_r²SCAN_in_eV": 4.71, "excess_of_the_least_direct_gap_over_the_band_gap_by_G₀W₀_from_r²SCAN_in_eV": 0.19}, "structure": {"cell": {"a": 14.967, "c": 4.707}, "sites": [["Cd", "4h", 0.0108, 0.3244, 0.4862], ["Cd", "4h", 0.1067, 0.8536, 0.4889], ["Cd", "4h", 0.2459, 0.6387, 0.4981], ["Ge", "1a", 0, 0, 0], ["Ge", "4h", 0.1042, 0.514, 0.9999], ["Ge", "4h", 0.1916, 0.2832, 0.0001], ["Ge", "4h", 0.2166, 0.4228, 0.4982], ["Ge", "4h", 0.3553, 0.463, 0.9926], ["B", "4h", 0.0272, 0.185, 0.9605], ["B", "4h", 0.1185, 0.708, 0.9735], ["O", "2g", 0, 0.5, 0.1769], ["O", "4h", 0.0219, 0.0952, 0.7983], ["O", "4h", 0.0343, 0.1784, 0.2562], ["O", "4h", 0.0506, 0.7666, 0.848], ["O", "4h", 0.1019, 0.6183, 0.8302], ["O", "4h", 0.1066, 0.2278, 0.8145], ["O", "4h", 0.1128, 0.433, 0.731], ["O", "4h", 0.1216, 0.7068, 0.273], ["O", "4h", 0.1429, 0.3493, 0.2668], ["O", "4h", 0.1859, 0.52, 0.2682], ["O", "4h", 0.2053, 0.7382, 0.835], ["O", "4h", 0.2568, 0.3291, 0.7271], ["O", "4h", 0.2813, 0.5033, 0.7277], ["O", "4h", 0.3127, 0.3943, 0.2622], ["O", "4h", 0.3993, 0.5585, 0.1639]], "relaxed_in": "r²SCAN", "starting_structure": "a measured one from the Crystallography Open Database"}, "notes_on_the_results": {"notes": ["Band gap by G₀W₀: 4.53 eV, indirect, from Z to Γ. The least direct gap is 4.71 eV, at Γ.", "In r²SCAN, G₀W₀'s two edge states lie 2.70 eV apart. With bare exact exchange in place of r²SCAN's exchange and correlation they would lie 12.1 eV apart, so screening takes back 7.6 eV. The quasiparticles' weights Z are 0.79 at the top and 0.85 at the bottom.", "Convergence: 6 k-points, with the screening and the empty bands cut off at 100 eV, give an unconverged 4.16 eV. Extrapolating the mesh, from 4 and 6 points, changes that by −0.02 eV. Extrapolating the basis, by runs with harder PAW files and cutoffs of up to 260 eV on a coarser mesh, and by a remainder that is fitted to higher cutoffs in small cells, changes it by +0.39 eV. An edge lies between the mesh's points, where the correction is interpolated. The numerical error is about ±0.07 eV, mostly from the basis."], "on_the_method": {"caveats": ["An edge lies between the mesh's points, where the correction is interpolated. The numerical error is about ±0.07 eV, mostly from the basis."], "uncertainty_of_the_calculation": {"band gap": "0.07 eV"}}}, "run_times": {"this_calculation": ["G₀W₀@r²SCAN quasiparticle energies with their ground state, 5 runs (95 atoms): from 2.3 min (2 k-points, 3,001 bands, 105 eV screening cutoff) to 39 min (2 k-points, 10,463 bands, 260 eV screening cutoff) on 60 vCPUs (AMD EPYC), summing to 59 min.", "G₀W₀@r²SCAN quasiparticle energies with their ground state (95 atoms, 2 k-points, 2,819 bands, 100 eV screening cutoff): 2.9 min on 16 vCPUs (Intel Xeon).", "r²SCAN single point with band energies, 2 runs (95 atoms, 12 k-points): 40 s (bands at 3 k-points) and 51 s (bands at 1 k-point) on 16 vCPUs.", "r²SCAN+SOC single point with band energies (95 atoms, 12 k-points, with a search for the band edges over many further k-points): 7.0 min on 16 vCPUs (AMD EPYC).", "Together these used 62 vCPU-hours."]}}